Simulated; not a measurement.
{"formula": "TiVAg", "space_group": "I4/mmm", "property": "relaxed structure and formation energy", "method": {"name": "r²SCAN", "program": "dft", "known_error": "On alloys and other crystals with few anions or none in our tests, it missed measured formation enthalpies by 0.05 eV per atom and volumes by 1.5% on average. Its competing phases and elements may have used any of our builds. Put on one zero, their energies agreed within 0.13 meV per atom in nine of ten, but about one magnetic run in fifty ended in another state."}, "notes": ["A learned potential took the relaxation's first steps, and DFT finished it. No distortion of lower symmetry was looked for, except any that an order of spins or orbitals brings, so the crystal may be unstable against one.", "The hull is built from a list of measured and predicted phases of these elements, in the same method. Most of those were relaxed by a learned potential and then loosely by DFT, which in a few left the potential's cell as it was.", "In our tests the cohesive energies of 22 transition metals missed by 0.4 eV per atom on average, and a compound carries its elements' errors in proportion.", "The states at the Fermi level are averaged over about 0.1 eV.", "The formation energy is relative to ω-Ti (lower in r²SCAN than its usual form), bcc V and fcc Ag.", "Our list of phases has no other structure of this formula, so none was compared."], "structure": {"cell": {"a": 2.969, "c": 22.757}, "sites": [["Ti", "4e", 0, 0, 0.1471], ["V", "4e", 0, 0, 0.2807], ["Ag", "4e", 0, 0, 0.4404]], "relaxed_in": "r²SCAN", "before_relaxation": {"source": "a calculated one from the Alexandria database", "space_group": "I4/mmm", "cell": {"a": 2.982, "c": 22.994}, "sites": [["Ti", "4e", 0, 0, 0.1477], ["V", "4e", 0, 0, 0.2807], ["Ag", "4e", 0, 0, 0.44]]}}, "values": {"formation_energy_eV_per_atom": 0.075, "energy_above_hull_meV_per_atom": 111, "cohesive_energy_eV_per_atom": 4.0, "band_gap_eV": 0.0, "states_at_fermi_level_per_eV_per_atom": 0.83, "unenhanced_sommerfeld_coefficient_mJ_per_K2_per_mol_of_atoms": 1.95, "density_g_per_cm3": 6.84, "volume_Å3_per_atom": 16.72, "magnetic_order": "none", "dimensions_of_bonding": 3, "is_polar": false, "nearest_neighbours_Å": {"V–V": 2.52, "Ti–V": 2.67, "Ag–Ag": 2.71}, "neighbours": {"Ti": "5 V (4 at 2.67 and 1 at 3.04 Å), 4 Ag at 2.89 Å and 4 Ti at 2.97 Å", "V": "8 V (4 at 2.52 and 4 at 2.97 Å) and 5 Ti (4 at 2.67 and 1 at 3.04 Å)", "Ag": "5 Ag (1 at 2.71 and 4 at 2.97 Å) and 4 Ti at 2.89 Å"}, "shortest_distances_of_other_pairs_Å": {"V–Ag": 3.63}, "lowest_mixture_of_other_formulas": [{"formula": "TiAg", "space_group": "P4/nmm", "share_of_atoms": 0.667, "formation_energy_eV_per_atom": -0.054, "structure_is_from": "the Materials Project"}, {"formula": "V", "share_of_atoms": 0.333}], "energy_above_that_mixture_meV_per_atom": 111}, "notes_on_the_results": {"notes": ["No lower state came from starting with parallel or opposed spins."]}, "run_times": {"relaxation_and_ground_state": ["The learned potential PET-OMat, first guess at the structure, which DFT may not use (6 atoms): 8 s on 4 vCPUs (AMD EPYC).", "r²SCAN single point, 11 runs: from 5 s (6 atoms, 324 k-points, light settings) to 34 s (12 atoms, 200 k-points, spin-polarised, light settings) on 4 vCPUs (AMD EPYC), summing to 2.1 min.", "r²SCAN single point (12 atoms, 196 k-points, spin-polarised, light settings): 14 s on 16 vCPUs (Intel Xeon).", "r²SCAN relaxation (6 atoms, 400 k-points, 6 steps): 13 s on 4 vCPUs (AMD EPYC).", "r²SCAN single point with band energies (6 atoms, 484 k-points, bands at 198 k-points): 14 s on 4 vCPUs (AMD EPYC).", "Together these used 14 vCPU-minutes."]}}